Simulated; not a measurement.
{"formula": "Sr(SCN)2", "space_group": "C2/c", "property": "point defect", "of": {"defect": "S vacancy"}, "method": {"name": "HSE06 supercell at one k-point, with the atoms held where r²SCAN left them after a search in PBEsol, and corrected for its size", "program": "VASP 6.6.1, with our DFT code for the band gap and the permittivities, and pydefect 0.10.1 for the correction", "known_error": "Seven anion vacancies' levels were 0.5 eV from measured ones on average."}, "notes": ["Charges from +2 to 0 were calculated, in a supercell of 56 atoms whose images lie 10.5 Å apart. There, at one mean-value k-point, away from Γ, VASP relaxed four defect structures with PBEsol, and then, with r²SCAN, the best at each charge that the defect held. A relaxation stops, often at its first step in the second functional, once it is predicted to gain under 4 meV more in the first or 8 meV in the second, and that gain is counted. One that runs out of steps may have up to 50 meV left. The size correction (after Kumagai and Oba) uses a static permittivity of 5.4 to 6.9 by axis.", "VASP then ran HSE06 on one of the defect's structures and on the perfect cell, with the atoms held. Those are the states that were stable in r²SCAN or might become so, and the hybrid hasn't tested any other charge. The valence-band top is the perfect cell's highest level, moved by r²SCAN's step from its k-point to the true top, and the gap of 5.0 eV is HSE06's by our DFT code.", "The remaining notes are on the crystal's structure and ground state.", "The gap in r²SCAN is typically 20 to 30% too narrow, by our tests."], "caution": "Some of these results are doubtful; see the notes after them.", "structure": {"cell": {"a": 10.012, "b": 6.613, "c": 8.127, "beta": 90.42}, "sites": [["Sr", "4e", 0, 0.095, 0.25], ["C", "8f", 0.1182, 0.3594, 0.8957], ["N", "8f", 0.0592, 0.2187, 0.9467], ["S", "8f", 0.2012, 0.4502, 0.3228]], "relaxed_in": "r²SCAN", "starting_structure": "a measured one from the Crystallography Open Database"}, "values": {"host_band_gap_eV": 5.01, "stable_charges": [0], "further_charges_may_be_stable": true, "transition_levels": []}, "ground_state": {"method": "r²SCAN", "program": "our DFT code", "energy_above_hull_meV_per_atom": 144, "magnetic_order": "none"}, "notes_on_the_results": {"notes": ["The defect is neutral at every Fermi level, with no level found in the gap. No positive state was found to be stable in the gap. No negative state was found to be stable in the gap.", "Counting from the valence-band top, the study from r²SCAN's energies, in the same gap, has no level in the gap.", "At a charge of 0, its nearest C (at first 1.62 Å away) moves about 0.1 Å inwards.", "No run was made at a negative charge, since the search stops where PBEsol shows no level of the defect's own for more electrons, so such a state isn't ruled out.", "The study in r²SCAN has these doubts, which the hybrid hasn't tested. With the Fermi level at the conduction-band bottom, N on S's site and a distant vacancy of N together cost 2.7 eV less, so there this vacancy may turn into such a pair.", "HSE06 often makes so wide a gap too narrow, by a few tenths of an eV or, in the widest, by over 2 eV, so levels may lie further from one edge or both than is given, and one just inside the true gap may be missed."]}, "run_times": {"this_property": ["Our DFT code, r²SCAN single point (14 atoms, 45 k-points): 9 s on 4 vCPUs (AMD EPYC).", "Our DFT code, HSE06 single point with band energies (14 atoms, 24 k-points, bands at 8 k-points): 95 s on 16 vCPUs (AMD EPYC).", "Our DFT code, r²SCAN single point with band energies (14 atoms, 75 k-points, bands at 4 k-points): 10 s on 4 vCPUs (AMD EPYC).", "Our DFT code, r²SCAN DFPT Γ-point phonons, permittivity and Born charges with their ground state (14 atoms, 45 k-points, further k-points of its own for the field's response): 19 s on 16 vCPUs (AMD EPYC).", "pydefect, finite-size charge corrections, 3 runs: 3 to 4 s each on 4 vCPUs (AMD EPYC), summing to 10 s.", "Its runs, timed or not, include those on the perfect crystal, and the semilocal search for the defect's structures."]}}